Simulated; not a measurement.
{"formula": "ScRu2Be2", "space_group": "P4/mbm", "property": "electric field gradients and quadrupole couplings", "method": {"name": "r²SCAN", "program": "dft", "known_error": "In our tests on 74 crystals, none a known magnet or with a U, 83 quadrupole couplings lay typically 10% from the measured ones, but small ones can be far off, and in four salts with nearly degenerate d orbitals Fe's Mössbauer splittings were mostly 1.6 to 3 times too large."}, "notes": ["The gradients are for atoms at rest. Vzz is the tensor's principal value of largest size. A coupling is the size of eQVzz/h, for the isotope's tabulated quadrupole moment Q (Stone, IAEA, INDC(NDS)-0833, 2021).", "The gradients are those of the magnetic state, whose order, uneven filling of the orbitals or slight distortion can give a site a gradient or an asymmetry that the structure's symmetry forbids. Where it makes a site's atoms differ, the largest is given. An NQR line leaves out the hyperfine field of that order, which would split it.", "The remaining notes are on the crystal's structure and ground state.", "r²SCAN can choose the wrong magnetic order, or give one to a crystal that really has none."], "caution": "The crystal's structure or ground state is in some doubt; see the notes after the results.", "structure": {"cell": {"a": 6.318, "c": 3.082}, "sites": [["Sc", "2a", 0, 0, 0], ["Ru", "4h", 0.1702, 0.6702, 0.5], ["Be", "4g", 0.384, 0.884, 0]], "relaxed_in": "r²SCAN", "starting_structure": "a calculated one from the Open Quantum Materials Database"}, "values": {"sites": {"Sc": {"Vzz_1e21_V_per_m2": 1.15, "asymmetry": 0.0, "Vzz_axis": "along c", "isotope": "45Sc", "quadrupole_coupling_size_MHz": 6.12, "highest_NQR_line_MHz": 1.31}, "Ru": {"Vzz_1e21_V_per_m2": -8.08, "asymmetry": 0.55, "isotope": "101Ru", "quadrupole_coupling_size_MHz": 89.9, "highest_NQR_line_MHz": 25.6}, "Be": {"Vzz_1e21_V_per_m2": 0.049, "asymmetry": 0.35, "isotope": "9Be", "quadrupole_coupling_size_MHz": 0.063, "highest_NQR_line_MHz": 0.032}}}, "ground_state": {"method": "r²SCAN", "program": "dft", "energy_above_hull_meV_per_atom": 2, "magnetic_order": "antiferromagnetic"}, "notes_on_the_results": {"notes": ["The remaining notes are on the crystal's structure and ground state.", "Calculated moments can open a gap as narrow as this crystal's in one that is really a metal, as r²SCAN's do in TaSe₂, though a real gap may also be wider.", "The ground state leaves out spin–orbit coupling, which is strong on Ru, and can change or remove the moments, and with them the order and any gap."]}, "run_times": {"this_property": ["r²SCAN single point with electric field gradients, 2 runs (20 atoms, spin-polarised): 30 s (360 k-points) and 70 s (700 k-points) on 16 vCPUs (Intel Xeon)."]}}